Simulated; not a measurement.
{"formula": "BaCr2Nb2O11", "space_group": "C2", "property": "magnetic ordering temperature, exchange couplings and magnons", "method": {"name": "r²SCAN+U (U = 1 eV on Cr) fit to collinear orders' energies, with a classical Monte Carlo", "program": "The DFT code and UppASD 6.0.2", "known_error": "On oxides and fluorides with a U it was mostly too low, and came within a quarter of the measured ordering temperature for 7 of 9 in our first test but only 1 of 11 in a second, where it gave 0.1 to 2 times the measured one, and it was far too high for a ferromagnetic iodide."}, "notes": ["The couplings are from the energies of collinear orders, with the relaxed crystal held. 24 runs were made, in cells of up to 64 atoms. The k-meshes have 18 to 36 points.", "The Curie–Weiss temperature is much rougher than an ordering temperature, and can have the wrong sign where couplings compete.", "A coupling's neighbours are the number of such pairs that an atom of its first site has, on average.", "With the same couplings, quantum spins S would have mean-field and Curie–Weiss temperatures (S + 1)/S times as large as these classical ones.", "With a U the couplings and magnons may still be too strong. Classical spins order too low, which can hide that in the temperature.", "The remaining notes are on the crystal's structure and ground state.", "r²SCAN+U can choose the wrong magnetic order, or give one to a crystal that really has none.", "With a U, an order of the d orbitals can distort a crystal far more than it really does."], "caution": "Some of these results are doubtful; see the notes after them.", "structure": {"cell": {"a": 9.492, "b": 5.502, "c": 9.954, "beta": 108.29}, "sites": [["Ba", "2a", 0, 0, 0], ["Cr", "4c", 0.105, 0.5207, 0.8062], ["Nb", "4c", 0.1288, 0.015, 0.3947], ["O", "2b", 0, 0.0994, 0.5], ["O", "4c", 0.003, 0.2719, 0.2351], ["O", "4c", 0.0082, 0.7819, 0.7314], ["O", "4c", 0.1642, 0.5748, 0.9755], ["O", "4c", 0.2386, 0.7896, 0.5204], ["O", "4c", 0.242, 0.9886, 0.2499]], "relaxed_in": "r²SCAN+U (U = 1 eV on Cr)", "starting_structure": "a calculated one from the Open Quantum Materials Database"}, "values": {"neel_temperature_K": null, "mean_field_temperature_K": 20, "curie_weiss_temperature_K": 6.1, "model_keeps_the_order": true, "magnon_bandwidth_meV": 16, "fastest_magnon_speed_km_per_s": 4.2, "mean_spins_with_what_they_induce_μB": {"Cr": 1.0}, "chief_couplings": [{"pair": "Cr–Cr", "distance_Å": 4.83, "neighbours": 2, "spins": "opposed", "J_meV": 0.25}, {"pair": "Cr–Cr", "distance_Å": 4.87, "neighbours": 1, "spins": "parallel", "J_meV": 0.06}, {"pair": "Cr–Cr", "distance_Å": 5.49, "neighbours": 2, "spins": "opposed", "J_meV": -2.1}, {"pair": "Cr–Cr", "distance_Å": 5.49, "neighbours": 2, "spins": "opposed", "J_meV": 0.88}, {"pair": "Cr–Cr", "distance_Å": 5.5, "neighbours": 2, "spins": "parallel", "J_meV": 1.24}, {"pair": "Cr–Cr", "distance_Å": 5.79, "neighbours": 1, "spins": "opposed", "J_meV": 0.14}, {"pair": "Cr–Cr", "distance_Å": 7.28, "neighbours": 1, "spins": "parallel", "J_meV": 0.16}, {"pair": "Cr–Cr", "distance_Å": 7.35, "neighbours": 2, "spins": "parallel", "J_meV": 0.15}, {"pair": "Cr–Cr", "distance_Å": 7.93, "neighbours": 2, "spins": "parallel", "J_meV": 0.11}, {"pair": "Cr–Cr", "distance_Å": 7.99, "neighbours": 2, "spins": "opposed", "J_meV": -0.02}, {"pair": "Cr–Cr", "distance_Å": 8.02, "neighbours": 2, "spins": "parallel", "J_meV": 0.11}]}, "ground_state": {"method": "r²SCAN+U", "program": "dft", "energy_above_hull_meV_per_atom": 96, "magnetic_order": "antiferromagnetic"}, "notes_on_the_results": {"notes": ["They are fitted to E = −Σ J e·e over pairs of unit vectors, so a positive J favours parallel spins. There are 13 couplings, out to 9.2 Å, which take in those of longer bonds. Of the couplings, 2 are too small to tell from none, and taken as none. The fit has no separate term for one bond within that reach, at 9.16 Å, so its coupling is either missing or taken in by others. The fit misses the energies by 0.02 meV per spin, where those energies span 6.9 meV per spin.", "All of one atom's couplings add up to: Cr +5.27 meV. In such a sum each counts as positive where it favours this order. In the model, parallel spins lie 1.8 meV per spin above this order, with the structure held.", "In the model this order is stable against every small turn, so no spiral, canting or other order lies lower.", "In a classical Monte Carlo (UppASD) it orders at 7.9 K, against 20 K in mean field. In two directions or three the order has next to no stiffness against a slow twist, since its couplings are weak there, or cancel. The Monte Carlo's figure then rests on what little holds the order together, and on the shape of the sample that was simulated, so it isn't given as a value. Whether and where the real crystal orders would also depend on quantum fluctuations and on the anisotropy, which is left out.", "The magnons are from linear spin-wave theory without anisotropy. The long waves' speed in the slowest direction couldn't be settled.", "The remaining notes are on the crystal's structure and ground state.", "The crystal's relaxation began in space group R-3m with 16 atoms in the primitive cell, and didn't keep that symmetry.", "In our tests on oxides of tetravalent or pentavalent Cr, so narrow a gap in r²SCAN with a U was typically a quarter of HSE06's. So it may be several times too narrow, though the only one that we could set against measurement was too wide."]}, "run_times": {"this_property": ["r²SCAN+U single point, 24 runs (spin-polarised): from 26 s (32 atoms, 36 k-points) to 2.1 min (64 atoms, 3×3×3 k-mesh) on 16 vCPUs (AMD EPYC), summing to 28 min.", "UppASD, classical Heisenberg Monte Carlo temperature scan with the model's ground state and spin waves (4 spins and 38 couplings per cell, supercells of some thousands of spins): 15 s on 16 vCPUs (AMD EPYC).", "Together these used 7.6 vCPU-hours."]}}